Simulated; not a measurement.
{"formula": "Na3Li2AlSi2O8", "space_group": "Cmce", "property": "electric field gradients and quadrupole couplings", "method": {"name": "r²SCAN", "program": "dft", "known_error": "In our tests on 74 crystals, 83 quadrupole couplings of various elements lay typically 10% from the measured ones, and within 25% four times in five, though small ones can be far off."}, "notes": ["The gradients are for atoms at rest. Vzz is the tensor's principal value of largest size. A coupling is the size of eQVzz/h, for the isotope's tabulated quadrupole moment Q (Stone, IAEA, INDC(NDS)-0833, 2021). A site's number counts its element's sites in the structure's order.", "The remaining notes are on the crystal's structure and ground state.", "The gap in r²SCAN is typically 20 to 30% too narrow, by our tests."], "caution": "Some of these results are doubtful; see the notes after them.", "structure": {"cell": {"a": 14.016, "b": 14.638, "c": 7.096}, "sites": [["Na", "8d", 0.1211, 0, 0], ["Na", "8e", 0.25, 0.1511, 0.25], ["Na", "8f", 0, 0.135, 0.7508], ["Li", "16g", 0.0942, 0.2418, 0.0128], ["Al", "8d", 0.337, 0, 0], ["Si", "8e", 0.25, 0.3446, 0.25], ["Si", "8f", 0, 0.0978, 0.2837], ["O", "8f", 0, 0.133, 0.0678], ["O", "8f", 0, 0.1713, 0.4488], ["O", "16g", 0.0943, 0.029, 0.3046], ["O", "16g", 0.1547, 0.2171, 0.7647], ["O", "16g", 0.2422, 0.0886, 0.561]], "relaxed_in": "r²SCAN", "starting_structure": "a calculated one from the Materials Project"}, "values": {"sites": {"Na1": {"Vzz_1e21_V_per_m2": -1.6, "asymmetry": 0.35, "isotope": "23Na", "quadrupole_coupling_size_MHz": 4.03, "highest_NQR_line_MHz": 2.05}, "Na2": {"Vzz_1e21_V_per_m2": 0.75, "asymmetry": 0.27, "isotope": "23Na", "quadrupole_coupling_size_MHz": 1.88, "highest_NQR_line_MHz": 0.95}, "Na3": {"Vzz_1e21_V_per_m2": -2.32, "asymmetry": 0.57, "isotope": "23Na", "quadrupole_coupling_size_MHz": 5.85, "highest_NQR_line_MHz": 3.08}, "Li": {"Vzz_1e21_V_per_m2": 0.095, "asymmetry": 0.99, "isotope": "7Li", "quadrupole_coupling_size_MHz": 0.092, "highest_NQR_line_MHz": 0.053}, "Al": {"Vzz_1e21_V_per_m2": 0.76, "asymmetry": 0.11, "Vzz_axis": "at 87° to its shortest bond (to O)", "isotope": "27Al", "quadrupole_coupling_size_MHz": 2.7, "highest_NQR_line_MHz": 0.809}, "Si1": {"Vzz_1e21_V_per_m2": -2.68, "asymmetry": 0.92}, "Si2": {"Vzz_1e21_V_per_m2": -3.92, "asymmetry": 0.53}, "O1": {"Vzz_1e21_V_per_m2": 3.65, "asymmetry": 0.13, "isotope": "17O", "quadrupole_coupling_size_MHz": 2.26, "highest_NQR_line_MHz": 0.675}, "O2": {"Vzz_1e21_V_per_m2": 4.47, "asymmetry": 0.07, "isotope": "17O", "quadrupole_coupling_size_MHz": 2.77, "highest_NQR_line_MHz": 0.83}, "O3": {"Vzz_1e21_V_per_m2": 5.37, "asymmetry": 0.09, "isotope": "17O", "quadrupole_coupling_size_MHz": 3.32, "highest_NQR_line_MHz": 0.996}, "O4": {"Vzz_1e21_V_per_m2": 3.63, "asymmetry": 0.27, "isotope": "17O", "quadrupole_coupling_size_MHz": 2.24, "highest_NQR_line_MHz": 0.664}, "O5": {"Vzz_1e21_V_per_m2": 5.76, "asymmetry": 0.42, "isotope": "17O", "quadrupole_coupling_size_MHz": 3.57, "highest_NQR_line_MHz": 1.04}}}, "ground_state": {"method": "r²SCAN", "program": "dft", "energy_above_hull_meV_per_atom": 4, "magnetic_order": "none"}, "notes_on_the_results": {"notes": ["Among the atoms of Al, Vzz lies along 2 different directions.", "By Löwdin's projections, Al's p orbital along the axis of Vzz holds 0.40 electrons, and the two across it 0.42 each on average. These counts move charge from anions to cations, so they compare only between sites with like neighbours, and to about 0.03 electron. In our tests an imbalance of under 0.2 electron followed the gradient poorly.", "Where the asymmetry is near 1, Vzz's sign and axis say little."]}, "run_times": {"this_property": ["r²SCAN single point with electric field gradients (64 atoms, 54 k-points): 16 s on 16 vCPUs (AMD EPYC).", "r²SCAN single point (64 atoms, 54 k-points): 35 s on 16 vCPUs (AMD EPYC).", "Together these used 14 vCPU-minutes."]}}